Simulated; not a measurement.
{"formula": "ScRhPdGa", "space_group": "I-4m2", "property": "plasma frequency and Fermi velocity", "method": {"name": "r²SCAN", "program": "The DFT code and BoltzTraP2 26.3.1", "known_error": "In our tests on 28 metals, its plasma frequencies missed the measured ones by 13% in the median and were mostly too high, most of all in the magnets Fe and FeSn, at 1.7 and 2.6 times the measured."}, "notes": ["BoltzTraP2 interpolated the bands from 725 irreducible k-points. The sums over the Fermi surface are at 300 K, without spin–orbit coupling. The plasma frequency is Drude's, unscreened. All electrons are taken to have one mean free path λ, which isn't calculated. Correlations that make electrons heavier are left out."], "structure": {"cell": {"a": 4.189, "c": 6.98}, "sites": [["Sc", "2a", 0, 0, 0], ["Rh", "2c", 0, 0.5, 0.25], ["Pd", "2d", 0, 0.5, 0.75], ["Ga", "2b", 0, 0, 0.5]], "relaxed_in": "r²SCAN", "starting_structure": "a calculated one from the Alexandria database"}, "values": {"plasma_frequency_eV": 4.96, "rms_fermi_velocity_1e5_m_per_s": 7.09, "resistivity_times_mean_free_path_1e-16_ohm_m2": 14.6, "lowest_plasma_frequency_eV": 2.6, "highest_plasma_frequency_eV": 7.76, "resistivity_times_mean_free_path_along_best_axis_1e-16_ohm_m2": 6.16, "resistivity_times_mean_free_path_along_worst_axis_1e-16_ohm_m2": 46.0}, "ground_state": {"method": "r²SCAN", "program": "dft", "energy_above_hull_meV_per_atom": 30, "magnetic_order": "none"}, "notes_on_the_results": {"notes": ["The plasma frequency is 2.60 eV in the ab plane and 7.76 along c, with a root mean square of 4.96. On their own k-mesh, these sums have 0.29 states per eV and atom at the Fermi level.", "The resistivity times λ is 46.0 × 10⁻¹⁶ Ω m² in the ab plane and 6.16 along c, with a harmonic mean of 14.6."]}, "run_times": {"this_property": ["r²SCAN single point with band energies, 5 runs (4 atoms, 800 k-points): from 11 s (bands at 114 k-points) to 25 s (bands at 725 k-points) on 4 vCPUs (AMD EPYC), summing to 91 s.", "BoltzTraP2, band interpolation and Boltzmann transport, 3 runs (4 atoms, 3 bands): from 9 s (301 irreducible k-points) to 14 s (725 irreducible k-points) on 4 vCPUs (AMD EPYC), summing to 33 s.", "Together these used 8.3 vCPU-minutes."]}}